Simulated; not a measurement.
{"formula": "TaPd6Au5", "space_group": "Cmmm", "property": "band gap", "method": {"name": "HSE06, without phonons or spin–orbit coupling", "program": "dft", "known_error": "In our tests HSE06 closed several narrow gaps, of up to 0.3 eV, and an optical one of 0.75 eV. A zero can also be false where the real crystal has a lower symmetry."}, "structure": {"cell": {"a": 4.064, "b": 12.215, "c": 7.768}, "sites": [["Ta", "2a", 0, 0, 0], ["Pd", "4l", 0, 0.5, 0.2365], ["Pd", "8n", 0, 0.1616, 0.2437], ["Au", "2d", 0, 0, 0.5], ["Au", "4i", 0, 0.334, 0], ["Au", "4j", 0, 0.3338, 0.5]], "relaxed_in": "r²SCAN", "starting_structure": "a calculated one from the Alexandria database"}, "values": {"band_gap_eV": 0.0, "band_gap_with_spin_orbit_eV": null}, "ground_state": {"method": "r²SCAN", "program": "dft", "energy_above_hull_meV_per_atom": 0, "band_gap_eV": 0.0, "band_gap_with_spin_orbit_eV": 0.0, "magnetic_order": "none"}, "notes_on_the_results": {"notes": ["HSE06 with spin–orbit coupling wasn't run, since so plain a metal would have no gap with it either."]}, "run_times": {"this_property": ["HSE06 single point with band energies (12 atoms, 96 k-points, bands at 8 k-points): 59 s on 16 vCPUs (AMD EPYC)."]}}